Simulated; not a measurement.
{"formula": "LiSrLa3FeO8", "space_group": "Amm2", "property": "magnetic ground state among collinear orders", "method": {"name": "r²SCAN+U (U = 2.5 eV on Fe)", "program": "dft", "known_error": "On oxides and halides with a U in our tests, it told rightly whether a magnet has a net moment or is an antiferromagnet in 158 of 184, missed measured ordered moments by 0.3 μB on average, and gave an order to 10 of 11 that really have none. Its competing phases and elements may have used any of our builds. Put on one zero, their energies agreed within 0.13 meV per atom in nine of ten, but about one magnetic run in fifty ended in another state."}, "notes": ["The moments are spins alone, and a site's is that within a sphere whose radius is about 0.4 of its atom's shortest bond.", "A label such as O3 counts that element's sites, in the structure's order.", "In our tests on oxides, the gap in r²SCAN with a U missed measured ones by 0.5 eV on average, and was about as often too wide as too narrow."], "caution": "Some of these results are doubtful; see the notes after them.", "structure": {"cell": {"a": 5.321, "b": 5.32, "c": 12.962}, "sites": [["Li", "2a", 0, 0, 0], ["Sr", "2b", 0.5, 0, 0.1295], ["La", "2a", 0, 0, 0.3465], ["La", "2a", 0, 0, 0.6282], ["La", "2b", 0.5, 0, 0.8504], ["Fe", "2b", 0.5, 0, 0.4877], ["O", "2a", 0, 0, 0.1673], ["O", "2a", 0, 0, 0.8075], ["O", "2b", 0.5, 0, 0.3211], ["O", "2b", 0.5, 0, 0.6641], ["O", "8f", 0.2568, 0.2408, 0.4861]], "relaxed_in": "r²SCAN+U (U = 2.5 eV on Fe)", "starting_structure": "a calculated one from the Materials Project"}, "values": {"magnetic_order": "antiferromagnetic", "kind_of_order_is_decided_in_this_method": true, "net_moment_μB_per_formula_unit": 0.0, "site_moments_μB": {"Fe": [3.15, -3.15], "O3": [0.14, -0.14], "O4": [0.11, -0.11], "O5": [0.04, -0.04]}, "list_of_orders": [{"order": "the ground state's order (spins opposed in all of the Fe–Fe pairs at 5.32 Å and half at 7.01 Å)", "energy_meV_per_magnetic_atom": -9.1}, {"order": "spins opposed in half of the Fe–Fe pairs at 5.32 Å and all at 7.01 Å", "energy_meV_per_magnetic_atom": -6.6}, {"order": "spins opposed in half of the Fe–Fe pairs at 5.32 Å and half at 7.01 Å", "energy_meV_per_magnetic_atom": -5.1}, {"order": "spins opposed in half of the Fe–Fe pairs at 5.32 Å and none at 7.01 Å", "energy_meV_per_magnetic_atom": -3.4}, {"order": "parallel spins", "energy_meV_per_magnetic_atom": 0}]}, "ground_state": {"method": "r²SCAN+U", "program": "dft", "energy_above_hull_meV_per_atom": 0}, "notes_on_the_results": {"notes": ["By their coarse meshes of k-points, the list's energies can be several meV off.", "Spins are opposed in all of the Fe–Fe pairs at 5.32 Å and in half at 7.01 Å. The spins form alternating (111) layers, 3.6 Å apart.", "This is the lowest state found from seven collinear starts. The list's distances and energies, per Fe, are from rougher runs with fewer k-points, on the structure relaxed from parallel spins. With the full k-points, and relaxed only where that promised a gain, this state lies 9.1 meV per Fe below parallel spins. Relaxing this order promised next to no gain, so its structure is the one to which the parallel start relaxed. The list leaves out further states, from −3.1 up.", "The electrons with a U may settle in several states, and this is the lowest that a search found in this cell."]}}